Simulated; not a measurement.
{"formula": "Ti6FeNi", "space_group": "I4/mmm", "property": "altermagnetism and spin splitting", "method": {"name": "r²SCAN", "program": "dft", "known_error": "Its classing of a given order agreed with a second analysis for all 137 antiferromagnets in our tests, so it is as sure as the calculated order and structure."}, "notes": ["The remaining notes are on the crystal's structure and ground state.", "r²SCAN puts the magnetic metals Cr, Fe and Co too low in energy beside many of their compounds, so one that has been made can seem unstable, most of all where that element is among its competing phases.", "r²SCAN can give a metal moments that are too large, or that the real one lacks, and can choose the wrong order."], "caution": "The crystal's structure or ground state is in some doubt; see the notes after the results.", "structure": {"cell": {"a": 4.221, "c": 13.592}, "sites": [["Ti", "4e", 0, 0, 0.248], ["Ti", "8g", 0, 0.5, 0.1097], ["Fe", "2a", 0, 0, 0], ["Ni", "2b", 0, 0, 0.5]], "relaxed_in": "r²SCAN", "starting_structure": "a calculated one from the Alexandria database"}, "values": {"is_altermagnet": false, "largest_spin_moment_within_a_sphere_μB": 1.21}, "ground_state": {"method": "r²SCAN", "program": "dft", "energy_above_hull_meV_per_atom": 53, "magnetic_order": "antiferromagnetic", "kind_of_order_is_decided_in_this_method": false}, "notes_on_the_results": {"notes": ["In the calculated order, spins are parallel out to 5.97 Å, and opposed in all of the Fe–Fe pairs at 7.42 Å and in none at 8.44 Å. The real crystal's pattern can be another.", "It isn't an altermagnet, since a translation takes one spin's atoms to the other's, which makes the two spins' bands the same at every k-point. None of the orders that were searched is one.", "The remaining notes are on the crystal's structure and ground state.", "The magnetic order is undecided, since the lowest states are too close to rank with confidence."]}}